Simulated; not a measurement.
{"formula": "BaAl2Ge1.5Si0.5", "space_group": "I4/mmm", "property": "random alloy", "of": {"alloy": "BaAl2(Ge1-xSix)2", "x": 0.25}, "method": {"name": "r²SCAN on a special quasirandom cell of 60 atoms, at 0 K and without the entropy of mixing", "program": "The DFT code, and icet 4.0 for the arrangement", "known_error": "We have no test on such alloys, and in our tests on eight alloys of two metals, the mixing energy missed the measured or fitted one by 17 meV per atom on average, and by 48 in Cu–Au."}, "notes": ["Neither end member was found to have moments, and the cell was calculated without spin.", "The distances are means over each shared site's 4 nearest atoms.", "The formation energy is relative to bcc Ba, fcc Al, diamond Ge and diamond Si."], "values": {"mixing_energy_meV_per_atom": -0.1, "interaction_parameter_eV_per_shared_site": -0.001, "formation_energy_eV_per_atom": -0.453, "density_g_per_cm3": 4.42, "volume_Å3_per_atom": 23.61, "volume_above_vegards_law_percent": 0.1, "mean_nearest_neighbour_distances_Å": {"Al–Ge": 2.58, "Al–Si": 2.54}}, "structure": {"cell": {"a": 4.146, "c": 13.74}, "sites": [["Ba", "2a", 0, 0, 0], ["Al", "4d", 0, 0.5, 0.25], [{"Ge": 0.75, "Si": 0.25}, "4e", 0, 0, 0.361]], "relaxed_in": "r²SCAN", "starting_structure": "one between the relaxed BaAl2Ge2 and BaAl2Si2, both begun in the structure of BaAl2Ge2, which is a measured one from the Crystallography Open Database"}, "ground_state": {"method": "r²SCAN", "program": "dft", "energy_above_hull_meV_per_atom": 11}, "notes_on_the_results": {"notes": ["Among measured and predicted phases the hull is of BaAl2Ge2 (Pnma) and BaAl2Si2 (Pnma), and lies 11 meV per atom below the end members in this structure, from which the mixing energy is taken.", "The mixing energy takes the end members on the cell's own k-points, and would be −0.1 meV per atom with them on their usual meshes. In our tests on small cells of metals, the k-points left errors of up to 4 meV per atom in the mixing energy.", "The structure is the supercell's average, in BaAl2Ge2's symmetry, and the atoms lie up to 0.04 Å from its sites. A learned potential took the relaxation's first steps, and DFT finished it."]}, "run_times": {"this_property": ["r²SCAN single point, 4 runs (5 atoms): from 5 s (288 k-points, light settings) to 9 s (800 k-points) on 4 vCPUs (AMD EPYC), summing to 30 s.", "r²SCAN relaxation (5 atoms, 400 k-points, 4 steps): 12 s on 4 vCPUs (AMD EPYC).", "r²SCAN single point with band energies, 2 runs (5 atoms, 400 k-points): 6 s (bands at 17 k-points) and 11 s (bands at 172 k-points) on 4 vCPUs (AMD EPYC).", "r²SCAN single point with band energies (5 atoms, 400 k-points, bands at 545 k-points): 10 s on 16 vCPUs (AMD EPYC).", "The learned potential PET-MAD, first guess at the structure, which DFT may not use (5 atoms): 11 s on 4 vCPUs (Intel Xeon).", "r²SCAN single point, 6 runs (5 atoms): from 6 s (72 k-points, spin-polarised) to 35 s (960 k-points) on 4 vCPUs (AMD EPYC), summing to 91 s.", "r²SCAN single point (60 atoms, 80 k-points): 2.5 min on 16 vCPUs (AMD EPYC).", "r²SCAN relaxation, 2 runs (5 atoms, 5 steps): 15 s (400 k-points) and 19 s (800 k-points) on 4 vCPUs (AMD EPYC).", "r²SCAN relaxation (60 atoms, 36 k-points, 4 steps): 2.1 min on 16 vCPUs (AMD EPYC).", "r²SCAN single point with band energies (5 atoms, 400 k-points, bands at 184 k-points): 9 s on 4 vCPUs (AMD EPYC).", "The learned potential PET-MAD, relaxations of the shaken end members, with the choice of their supercell, 2 runs: 29 s (60 atoms) and 38 s (120 atoms) on 4 vCPUs (Intel Xeon).", "HSE06 single point with band energies, 2 runs (5 atoms, 147 k-points, bands at 6 k-points): 11 to 12 s each on 16 vCPUs (AMD EPYC).", "icet and the learned potential PET-MAD, search for a special quasirandom structure, and its relaxation to start DFT from (60 atoms): 26 s on 4 vCPUs (Intel Xeon).", "Together these used 1.7 vCPU-hours.", "Its runs, timed or not, include those on its pure end members."]}}